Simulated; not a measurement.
{"formula": "Bi7Nb3O18", "space_group": "P1", "property": "point defect", "of": {"defect": "Sn on Bi's site", "site": ["Bi", "1a", 0.9094, 0.7052, 0.4107]}, "method": {"name": "r²SCAN supercell at one k-point, searched from several starting structures in PBEsol, relaxed in VASP, given its energies by single points in our DFT code, corrected for its size, and set against HSE06's band edges", "program": "VASP 6.6.1 for the supercells' structures, with our DFT code for their energies, our DFT code for the band edges and the permittivity, and pydefect 0.10.1 for the correction", "known_error": "Twenty donors' levels were 0.15 eV from measured ones on average, but the seven deeper than 0.1 eV were 0.4 off and the worst 1.4; formation energies were 0.5 eV off for Schottky and Frenkel pairs, nearly all in halides, and a like calculation of neutral oxygen vacancies was 0.8 eV off. All those tests but the oxygen vacancies' had VASP's energies for the supercells, and not our DFT code's. The cells weren't relaxed again in our DFT code, which would usually change the energies only slightly. A capture's relaxation and emission peak are more sensitive to that."}, "notes": ["O₂ is taken as no richer than at 1000 K and 1 bar, and all else is at 0 K.", "Only the nearest neighbours are listed, so longer bonds may be left out. In such a compound of Bi and Nb, HSE06's gap may be too wide as well as too narrow, and the levels' depths err with it. The edges' error also passes into the formation energies of charged states, and of those with a shallow or localised carrier."], "values": {"host_band_gap_eV": 3.25, "stable_charges": [1, -1], "transition_levels": [{"charges": "+1/-1", "above_valence_band_eV": 1.7, "below_conduction_band_eV": 1.55}], "formation_energy_with_fermi_level_at_valence_band_top_eV": {"+1": 0.02, "0": 2.04, "-1": 3.42}, "formation_energy_with_fermi_level_in_mid_gap_eV": 1.65, "growth_for_these_energies": {"favours_the_defect": "most", "chemical_potentials_from_elements_at_0_K_eV": {"Sn": -1.45, "Bi": 0.0}, "in_equilibrium_with": ["elemental Bi", "solid Bi₄Nb₂O₁₁ (structure by analogy)", "solid Bi₂Sn₂O₇ from OQMD"]}, "capture_of_a_carrier": {"charge_before": 0, "captures": "electron", "zero_phonon_line_eV": 1.87, "relaxation_energy_eV": 1.04, "mean_phonon_energy_meV": 52, "huang_rhys_factor": null, "classical_barrier_to_nonradiative_capture_eV": 0.16, "emission_peak_if_radiative_eV": 0.83, "emission_width_at_300_K_eV": 0.63}}, "structure": {"cell": {"a": 6.668, "b": 7.623, "c": 16.656, "alpha": 103.24, "beta": 94.14, "gamma": 89.88}, "sites": [["Bi", "1a", 0, 0, 0], ["Bi", "1a", 0.0015, 0.4763, 0.9748], ["Bi", "1a", 0.1232, 0.5371, 0.6171], ["Bi", "1a", 0.1406, 0.034, 0.585], ["Bi", "1a", 0.2925, 0.9032, 0.7952], ["Bi", "1a", 0.3558, 0.3866, 0.7932], ["Bi", "1a", 0.4653, 0.7543, 0.0148], ["Bi", "1a", 0.4717, 0.2506, 0.0156], ["Bi", "1a", 0.6207, 0.8027, 0.6151], ["Bi", "1a", 0.6341, 0.2884, 0.5858], ["Bi", "1a", 0.6558, 0.0942, 0.1995], ["Bi", "1a", 0.7116, 0.5876, 0.1878], ["Bi", "1a", 0.9094, 0.7052, 0.4107], ["Bi", "1a", 0.9807, 0.2176, 0.4032], ["Nb", "1a", 0.1827, 0.8373, 0.1869], ["Nb", "1a", 0.1871, 0.3336, 0.1899], ["Nb", "1a", 0.4289, 0.4612, 0.4153], ["Nb", "1a", 0.4283, 0.9552, 0.409], ["Nb", "1a", 0.828, 0.6408, 0.7931], ["Nb", "1a", 0.832, 0.1337, 0.7889], ["O", "1a", 0.1171, 0.5028, 0.4337], ["O", "1a", 0.1224, 0.9274, 0.4429], ["O", "1a", 0.1278, 0.5774, 0.7581], ["O", "1a", 0.1327, 0.1736, 0.7752], ["O", "1a", 0.1322, 0.5953, 0.1989], ["O", "1a", 0.1592, 0.312, 0.0578], ["O", "1a", 0.1628, 0.7367, 0.0595], ["O", "1a", 0.2405, 0.0745, 0.1568], ["O", "1a", 0.2865, 0.8257, 0.6622], ["O", "1a", 0.3016, 0.9282, 0.2965], ["O", "1a", 0.3054, 0.9779, 0.9635], ["O", "1a", 0.3088, 0.3613, 0.2959], ["O", "1a", 0.3125, 0.4678, 0.9316], ["O", "1a", 0.3326, 0.3179, 0.644], ["O", "1a", 0.3511, 0.217, 0.4355], ["O", "1a", 0.4593, 0.9723, 0.5348], ["O", "1a", 0.4656, 0.6941, 0.39], ["O", "1a", 0.4696, 0.562, 0.5333], ["O", "1a", 0.4891, 0.3628, 0.1545], ["O", "1a", 0.4911, 0.7858, 0.1557], ["O", "1a", 0.5519, 0.0939, 0.8005], ["O", "1a", 0.5569, 0.6995, 0.7945], ["O", "1a", 0.6403, 0.0342, 0.0708], ["O", "1a", 0.6926, 1.0045, 0.3986], ["O", "1a", 0.6964, 0.3936, 0.3994], ["O", "1a", 0.7347, 0.5231, 0.0625], ["O", "1a", 0.7759, 0.1363, 0.6702], ["O", "1a", 0.7879, 0.5348, 0.6638], ["O", "1a", 0.8018, 0.4079, 0.8187], ["O", "1a", 0.8816, 0.7772, 0.5374], ["O", "1a", 0.8963, 0.8797, 0.7609], ["O", "1a", 0.9068, 0.1592, 0.9102], ["O", "1a", 0.9094, 0.8968, 0.1963], ["O", "1a", 0.9101, 0.2941, 0.2004], ["O", "1a", 0.9254, 0.7499, 0.9043], ["O", "1a", 0.9693, 0.2602, 0.5312]], "relaxed_in": "r²SCAN", "starting_structure": "a guess, made by putting other elements into another crystal's structure, and relaxing or resizing it with learned potentials"}, "ground_state": {"method": "r²SCAN", "program": "our DFT code", "energy_above_hull_meV_per_atom": 1, "magnetic_order": "none"}, "notes_on_the_results": {"notes": ["Charges from +1 to −1 were calculated, in a supercell of 112 atoms whose images lie 10.1 Å apart. There, at one mean-value k-point, away from Γ, VASP relaxed ten defect structures with PBEsol, and then, with r²SCAN, the best at each charge that the defect held. A relaxation stops, often at its first step in the second functional, once it is predicted to gain under 4 meV more in the first or 8 meV in the second, and that gain is counted. One that runs out of steps may have up to 50 meV left. The size correction (after Kumagai and Oba) uses a static permittivity of 44 to 188 by axis. Of three sites it is on the one that is lowest at a charge of −1, by 0.44 and 0.52 eV in PBEsol. Its other charges were started only there, and on another site its levels may differ. Of the 14 sites that Bi has, only three were calculated.", "Aligned by the mean electrostatic potential, HSE06's valence-band top lies 0.46 eV below r²SCAN's, and its conduction-band bottom 0.32 eV above r²SCAN's, whose gap is 2.47 eV with the supercell's settings. These values leave out spin–orbit coupling, which hardly changes the ground state's gap. Unless it is said below, a deep level stays put while those edges move, so its depth changes by that edge's shift.", "The formation energies and levels are from single points in our DFT code with r²SCAN, at the same k-point, on the structures that VASP relaxed: the perfect cell's and the defect's at charges of +1, 0 and −1. The elements' energies are our DFT code's too, as the chemical potentials are. The structures, the spins, the orbitals that decide which states count and the relaxation that follows a capture are VASP's. So are r²SCAN's own gap and band edges above, and the energy by which the perfect crystal traps a carrier, which therefore compares only roughly with the energies here.", "The level (+1/−1) takes more than one electron at once (negative U), and there the charge 0 lies 0.31 eV higher.", "At a charge of −1, it has 3 O at 2.14 Å, where Bi had 3 O at 2.08 to 2.16 Å. At a charge of +1, it has 5 O at 1.99 to 2.13 Å, where Bi had 3 O at 2.08 to 2.16 Å, and lies 0.3 Å off the site, and 3 O atoms have moved 0.8 to 0.9 Å off their sites.", "At a charge of 0 the defect can capture an electron from the conduction-band bottom, which frees 1.87 eV. The atoms then move, by 6.6 amu^½ Å in mass-weighted distance, and give 1.04 eV to phonons, so the emission peaks at 0.83 eV. Of that relaxation, 0.25 eV is the correction for the cell's size, mostly for the ions' polarisation beyond it. The motion and its forces are only those within the cell. By the forces that set off that motion, the phonons' mean energy is 52 meV, and so the Huang–Rhys factor is 20. That makes the band 0.55 eV wide at half its height in the cold, and 0.63 eV at 300 K. The two states' parabolas cross 0.16 eV up, which is the classical barrier to capture without light. Any error in HSE06's gap passes into these energies. This capture is at the level (0/−1), 1.39 eV above the valence-band top and 1.87 eV below the conduction-band bottom. That isn't among the levels above, since the state at a charge of 0 misses being stable by 0.31 eV where it comes nearest. In that state, with one unpaired electron and 42% of the atoms' spin on one Sn, it has 3 O at 2.02 to 2.07 Å, where Bi had 3 O at 2.08 to 2.16 Å. Stiff modes rule the phonons' mean energy, and far softer ones the atoms' motion, so that Huang–Rhys factor can't be trusted. The electron is taken from its band's edge, though by this method it first traps itself in this crystal, by perhaps 0.23 eV, which would lower the zero-phonon line by as much. In our tests in GaN, this method's emission peaks were 0.15 to 0.9 eV too low.", "The remaining notes are on the crystal's structure and ground state.", "Without spin–orbit coupling, a wide gap in r²SCAN of an oxide of Bi is typically within about 10% of the measured edge of absorption."]}, "run_times": {"this_property": ["Our DFT code, r²SCAN single point (56 atoms, 12 k-points): 19 s on 16 vCPUs (AMD EPYC).", "Our DFT code, r²SCAN single point, 4 runs (112 atoms, 1 k-point): from 47 s (charged cell) to 2.5 min (spin-polarised) on 4 vCPUs (Intel Xeon), summing to 7.3 min.", "Our DFT code, HSE06 single point with band energies (56 atoms, 12 k-points, bands at 2 k-points): 11 min on 32 vCPUs (AMD EPYC).", "Our DFT code, r²SCAN single point with band energies (56 atoms, 32 k-points, bands at 4 k-points): 67 s on 16 vCPUs (Intel Xeon).", "Our DFT code, r²SCAN DFPT Γ-point phonons, permittivity and Born charges with their ground state (56 atoms, 24 k-points, further k-points of its own for the field's response): 92 min on 16 vCPUs (AMD EPYC).", "pydefect, finite-size charge corrections, 11 runs: 2 to 4 s each on 4 vCPUs, summing to 33 s.", "Its runs, timed or not, include those on the perfect crystal, and any on an element, but not those behind its hull of competing phases."]}}